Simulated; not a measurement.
{"film": "amorphous Y₂O₃", "guest": "Na", "charge": "+1", "method": "Plane-wave PAW DFT in our DFT code, at Γ, in fixed periodic cells with one added atom of the guest. Many starts were proposed by a learned potential, and r²SCAN found every structure here, with a cutoff of 330 eV, coarse grids and a held total spin. Energies are single points at those structures, with a free spin and the program's search for lower electronic states, in r²SCAN, r²SCAN+rVV10 and PBEsol at 570 eV, and in HSE06 and DD-PBE0 at 510 eV. (The cutoffs are smooth, and the program's warnings quote their upper ends, 10% higher.) Another method may prefer another site, spin or path than r²SCAN's. DD-PBE0 is PBE0 with 1/ε∞ of exact exchange, here 0.26. A full shell with a wide gap was tested for a magnetic state only in r²SCAN. There is no spin–orbit coupling, and no thermal or zero-point term. A cell's highest filled and lowest empty Kohn–Sham levels are given where they lie at the guest, shifted for its images, which can put them outside the gap.", "cells": "The film is modelled by 6 periodic cells, with no surface, which were chosen from 12 for a low energy and a wide gap. First the learned potential PET-MAD-S 1.6 quenched them from the melt at a median rate of about 600 K/ps, with springs to keep hot anions from pairing. r²SCAN, in an earlier build of our DFT code, then aged each by keeping whichever of over 100 local disturbances lowered it, and r²SCAN+rVV10 relaxed it to zero stress. This record uses 1 of them. Cell 1 is left out, as its film partly crystallised during the searches.", "check_against_measurements": "This film and charge haven't been checked. In the method's main check, which it missed, singly charged ions' barriers in SiO₂ and As₂Se₃ were about a quarter too low. Six looser comparisons were from 56% too low to 31% too high, and four disputed or doubtful measurements were missed by factors of 2 to 9.", "known_errors": "Cells' barriers scatter by a median 21% of their mean. A missed chain leaves a barrier too high, and a missed site too low. Searched twice as hard from another seed, 11 barriers under 2.8 eV moved by a mean of 7% (37% at worst). Higher ones are usually too high: 11 moved by a mean of 12% (39% at worst), mostly downwards. The RPA, at r²SCAN's structures, differed from 113 full shells' barriers by a mean of 4%, and VASP's r²SCAN from 14 barriers by 1%. In cells four times as large, 9 barriers at charge +1 moved by a mean of 1.4%, and 3 other saddles weren't found again. Real films have rarer and deeper traps, and other defects, than a few small cells do.", "film_alone": {"atoms_in_a_cell": {"O": 63, "Y": 42}, "density_g_per_cm3": 5.19, "r²SCAN_permittivity_at_Γ_as_a_median_of_three_cells": {"static": 17.87, "optical": 3.85}, "gap_at_Γ_eV": {"r²SCAN": 4.22, "r²SCAN+rVV10": 4.15, "PBEsol": 3.64, "HSE06": 5.21, "DD-PBE0": 6.03}}, "definitions": "A cell's barrier is the highest top on the lowest chain of hops found that takes the guest from its lowest site to a site at least 10 Å away, and counts from the lowest site. The search, in r²SCAN, pulled the guest from the low sites in many directions, ran elastic bands between some of them, converged the saddles that mattered, and relaxed to both sides of each. The other methods were run only at the first site and r²SCAN's one or two highest tops, so they can miss their own highest. It's that atom's own barrier, with no field and no other defect. The charge is the whole cell's, and the barrier has no correction for its images. The film's strain energy is that of its atoms as they stand, with the guest taken away, over the untouched film. Its lasting change compares the last site with the first, each emptied and relaxed. Two of the film's atoms count as bonded up to 0.33 Å over their covalent radii's sum, unless both are Si, Ge, B or P and they share two or more N, O or C neighbours. A bond is listed as broken or made only if their distance also changes by over 0.5 Å, and a metal's contacts with metals, Si or Ge aren't listed.", "this_charge's_mean_energy_over_the_stablest_at_mid-gap_eV": {"r²SCAN": 0.0, "HSE06": 0.0}, "mean_barrier_eV": {"r²SCAN+rVV10": 2.66, "PBEsol": 2.74, "HSE06": 2.95, "DD-PBE0": 2.96}, "methods_spread_percent_of_r²SCAN's": 11, "rates": {"about": "log₁₀ of the rate a second of such a move, from each method's mean barrier, with an assumed prefactor of 10¹³ a second, no field, and the film and the charge unchanged. An error of 0.2 eV is 1.5 powers of ten at 400 °C.", "100 °C": {"r²SCAN": -23.5, "r²SCAN+rVV10": -22.9, "PBEsol": -24.0, "HSE06": -26.8, "DD-PBE0": -27.0, "r²SCAN's_slowest_and_fastest_cells": [-23.4, -23.4]}, "400 °C": {"r²SCAN": -7.2, "r²SCAN+rVV10": -6.9, "PBEsol": -7.5, "HSE06": -9.1, "DD-PBE0": -9.2, "r²SCAN's_slowest_and_fastest_cells": [-7.2, -7.2]}}, "by_cell": {"cell 2": {"search": "5 paths that a learned potential proposed, 227 pulls and 15 bands met 101 sites and 26 converged saddles, in 10,501 force calls, of which the last 4,132 gained little or nothing.", "barrier_eV": {"r²SCAN+rVV10": 2.66, "PBEsol": 2.74, "HSE06": 2.95, "DD-PBE0": 2.96}, "r²SCAN": {"lowest_site": {"film's_bonds_changed": {"broken": {"Y–O": 3}, "made": {"Y–O": 3}}, "neighbours_Å": "O 2.19, O 2.23, O 2.44, O 2.44, O 2.47", "guest's_Bader_charge_e": 0.85, "cell's_moment_μB": 0, "film's_strain_energy_eV": 0.79, "atoms_within_3.6_Å_of_the_guest_xyz": "O -1.48 0.64 1.48; O 1.65 -0.79 -1.27; O -0.49 1.60 -1.77; O 1.92 -0.07 1.51; O -1.58 -1.49 -1.17; Y 0.31 1.58 2.38; O 1.38 2.61 0.76; Y 0.33 -2.45 -1.90; Y -2.16 0.39 -2.24; Y 1.21 0.59 -2.93; Y 2.89 -1.74 0.30; Y 3.16 1.49 0.00"}, "highest_top": {"distance_from_the_lowest_site_Å": 10.3, "film's_bonds_changed_since_then": {"broken": {"Y–O": 11}, "made": {"Y–O": 12}}, "neighbours_Å": "O 2.09, O 2.18, O 2.20, Y 2.62, O 2.63, Y 2.83", "guest's_Bader_charge_e": 0.84, "cell's_moment_μB": 0, "film's_strain_energy_eV": 2.53, "atoms_within_3.6_Å_of_the_guest_xyz": "O -0.74 -1.84 -0.67; O 0.11 1.64 -1.44; O -0.86 -0.48 1.97; Y 0.60 2.48 0.61; O 1.79 0.98 1.66; Y 0.04 -2.45 1.43; O 1.96 -2.50 0.18; Y 0.92 -2.47 -1.84; Y -2.55 -1.24 -1.75; O 2.43 -0.68 -2.31"}, "hops": [{"top_eV": 1.73, "neighbours_at_the_top_Å": "O 2.09, O 2.16, O 2.23, O 2.52, O 2.63, Y 2.64, O 2.72", "next_site_eV": 0.58, "neighbours_there_Å": "O 2.15, O 2.25, O 2.29, O 2.32, Y 2.89, O 2.90", "guest_moves_Å": 6.5, "film's_largest_move_Å": 1.2, "lesser_sites_passed": 6}, {"top_eV": 1.6, "neighbours_at_the_top_Å": "O 2.09, O 2.11, O 2.12, O 2.37, Y 3.79", "next_site_eV": 1.41, "neighbours_there_Å": "O 2.14, O 2.16, O 2.18, O 2.44, O 2.53, Y 2.81", "guest_moves_Å": 2.7, "film's_largest_move_Å": 1.0, "lesser_sites_passed": 1}, {"top_eV": 2.18, "neighbours_at_the_top_Å": "O 2.05, O 2.13, O 2.15, O 2.29, Y 2.83, Y 2.93", "next_site_eV": 1.71, "neighbours_there_Å": "O 2.14, O 2.23, O 2.39, O 2.47, O 2.74, Y 2.84, Y 2.88", "guest_moves_Å": 1.5, "film's_largest_move_Å": 1.6, "lesser_sites_passed": 2}, {"neighbours_at_the_top_Å": "O 2.09, O 2.18, O 2.20, Y 2.62, O 2.63, Y 2.83", "next_site_eV": 2.35, "neighbours_there_Å": "O 2.23, O 2.27, O 2.33, O 2.40, O 2.61, Y 2.73, O 2.78", "guest_moves_Å": 3.1, "film's_largest_move_Å": 0.7}], "film's_bonds_changed_at_the_end": {"broken": {"Y–O": 11}, "made": {"Y–O": 14}}, "lasting_change_in_the_film_eV": 0.45}}}, "doubts": ["Some of these results are doubtful; see the notes after them."], "notes_on_the_results": {"doubts": ["In cell 2 a clearly lower chain goes 9.5 Å, so the barrier depends much on the distance that is asked."]}, "run_times": ["further relaxations at one charge, in r²SCAN at the searches' cutoff, in our DFT code (106 atoms): 1,311 s on 8 vCPUs (AMD EPYC).", "a stretch of the search for hops, in r²SCAN at the searches' cutoff, in our DFT code (106 atoms): 7,065 s on 8 vCPUs (AMD EPYC).", "searches for saddles and their ends with a learned potential, and not DFT, 2 runs (106 atoms): 280 to 333 s each on one shared H100.", "saddles from proposed paths, in r²SCAN at the searches' cutoff, in our DFT code (106 atoms): 1,417 s on 8 vCPUs (AMD EPYC).", "a stretch of the search for hops, in r²SCAN at the searches' cutoff, in our DFT code, 2 runs (106 atoms): 6,389 to 8,505 s each on 16 vCPUs (Intel Xeon, Intel Xeon 6975P-C).", "bands that could complete a lower chain, in r²SCAN at the searches' cutoff, in our DFT code (106 atoms): 64 s on one H100.", "single points in r²SCAN, with the search for lower states, in our DFT code, 4 runs (105 to 106 atoms): 122 to 356 s each on 8 vCPUs (AMD EPYC, Intel Xeon).", "single points in r²SCAN, then r²SCAN+rVV10, then PBEsol, with the search for lower states, in our DFT code, 2 runs (106 atoms): 112 to 113 s each on 8 vCPUs (AMD EPYC).", "single points in HSE06, then DD-PBE0, with the search for lower states, in our DFT code, 2 runs (106 atoms): 15 s each on one H100.", "relaxations of the film with the guest taken out, in r²SCAN at the searches' cutoff, in our DFT code (105 atoms): 1,754 s on 4 vCPUs (Intel Xeon)."]}